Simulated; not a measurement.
{"formula": "TaCuSi", "space_group": "Imma", "property": "orbital make-up of the electronic states", "method": {"name": "r²SCAN, with Löwdin's projections of the states", "program": "our DFT code", "known_error": "In our tests on 61 crystals, our DFT code and VASP agreed within 0.05 eV on a centre and 1 point on a share nine times in ten, but another choice of orbitals often changes a share by 10 to 60% of itself, and typically moves a centre by 0.1 eV, or by 0.3 for an early metal's d and 0.7 for a metal's p."}, "notes": ["Our DFT code projects the states on free atoms' orbitals, made orthogonal by Löwdin's method, and our own script averages over energy, so counts and shares are approximate.", "A shell's centre is the mean energy of the middle 80% of its filled states, over all its element's atoms, and its marks are the means around their 10% and 90% points. Its count includes its share of the bonds, so a formally empty shell has one too.", "Energies are from the Fermi level, and states are counted down to −12 eV, or −17 for Ta 5d and Si 3p. A shell may have gaps between its marks, so its centre is a mean and needn't be a level. Weight in a distant band can pull a mark far out, and the centre too.", "Densities of states are of both spins, and are converged to about 5%, except beside narrow peaks and in dips. Those at the Fermi level are averaged over about 0.1 eV, so beside a steep edge they take in its tail.", "The rest of the states lies in shells that aren't named, such as most elements' outer s, or in no orbital, as between the atoms. Most metals' empty p shells aren't projected on, so their neighbours' counts and shares take in part of that weight.", "These states are calculated without spin–orbit coupling, which would split Ta 5d."], "values": {"filled_shells": {"Ta 5d": {"electrons_per_atom": 4.3, "centre_eV": -2.63, "lower_mark_eV": -6.6, "upper_mark_eV": -0.7}, "Cu 3d": {"electrons_per_atom": 9.6, "centre_eV": -4.24, "lower_mark_eV": -5.6, "upper_mark_eV": -2.6}, "Si 3p": {"electrons_per_atom": 3.0, "centre_eV": -5.15, "lower_mark_eV": -9.2, "upper_mark_eV": -1.7}}, "states_at_the_fermi_level_per_eV_per_atom": 0.12, "mean_states_per_eV_per_atom_in_ranges_from_the_fermi_level": {"−1.5 to 0 eV": 0.53, "−0.3 to 0 eV": 0.21, "0 to 0.3 eV": 0.15, "0 to 1.5 eV": 0.28}, "shares_at_the_fermi_level_percent": {"Ta 5d": 65, "Si 3p": 13, "Cu 3d": 11, "the rest": 12}, "states_at_the_fermi_level_per_eV_per_atom_of_its_element": {"Ta 5d": 0.23, "Cu 3d": 0.041, "Si 3p": 0.046}}, "structure": {"cell": {"a": 4.787, "b": 4.947, "c": 6.764}, "sites": [["Ta", "4e", 0, 0.25, 0.6292], ["Cu", "4c", 0.25, 0.25, 0.25], ["Si", "4a", 0, 0, 0]], "relaxed_in": "r²SCAN", "starting_structure": "a calculated one from the Alexandria database"}, "ground_state": {"method": "r²SCAN", "program": "our DFT code", "energy_above_hull_meV_per_atom": 33, "magnetic_order": "none"}, "notes_on_the_results": {"notes": ["Within 1.5 eV of the Fermi level the density of states, per eV and atom and averaged over about 0.1 eV, is highest (0.89) at −1.20 eV. Within 1.5 eV of the Fermi level it is lowest (0.089) at +0.05 eV.", "The remaining notes are on the crystal's structure and ground state.", "Another structure of this formula, one from OQMD in space group Pnma, lies 18 meV per atom below the crystal."]}, "run_times": {"this_property": ["Our DFT code, r²SCAN single point with density of states (6 atoms, 9×9×9 k-mesh, 17×17×17 k-mesh for the density of states): 10 s on 16 vCPUs (AMD EPYC)."]}}